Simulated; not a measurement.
{"formula": "Ni4RhCu4", "space_group": "I4/mmm", "property": "optical response and colour of a metal", "method": {"name": "r²SCAN", "program": "dft", "known_error": "In our tests on 21 metals, its reflectance near 633 nm missed the measured one by 4 percentage points in the median, but by 19 to 28 in copper, TiN and AuAl₂, and in an earlier test by 38 in VN."}, "notes": ["The spectrum is that of independent particles, without local fields or spin–orbit coupling. The free electrons' damping isn't calculated, but taken as 0.1 eV. The transitions between bands are smeared by 0.1 eV, and their lifetimes, which would smooth peaks and dips, are left out.", "A reflectance is a flat surface's at normal incidence, and the colour is that of its mirror reflection in daylight. They and ε are means over polarisations. The film is free-standing and has that mean ε, and the sunlight is AM1.5G. The sphere is far smaller than the wavelength, and a value for a range is a mean over photon energy.", "r²SCAN puts the filled d bands of Cu too high, so any transitions from them begin too low, in a true metal by some tenths of an eV. These are the figures of the magnetic order that is given, and can change much with that order. The plasma energy and colour can be far off if the moments are false.", "The lowest plasmon is taken as the first energy at which ε₁ rises through zero with an ε₂ under 2, or under 5 if that zero is sharp.", "The remaining notes are on the crystal's structure and ground state.", "r²SCAN can give a metal moments that are too large, or that the real one lacks, and can choose the wrong order."], "caution": "The crystal's structure or ground state is in some doubt; see the notes after the results.", "structure": {"cell": {"a": 7.549, "c": 3.581}, "sites": [["Ni", "8h", 0.3333, 0.3333, 0], ["Rh", "2a", 0, 0, 0], ["Cu", "8i", 0.3353, 0, 0]], "relaxed_in": "r²SCAN", "starting_structure": "a calculated one from the Alexandria database"}, "values": {"unscreened_plasma_energy_of_free_electrons_eV": 5.54, "least_unscreened_plasma_energy_over_polarisations_eV": 5.47, "polarisation_of_plasmon_and_onset": "none, as they are those of the mean ε", "lowest_plasmon_eV": null, "interband_onset_eV": null, "reflectance_percent": {"450 nm": 59, "550 nm": 64, "633 nm": 69, "650 nm": 70}, "permittivity_at_633_nm": {"ε1": -13, "ε2": 17}, "interband_ε2": {"0.5 eV": 96, "0.75 eV": 61, "1 eV": 43, "1.25 eV": 33, "1.5 eV": 26, "2 eV": 16, "3 eV": 11, "5 eV": 5.2}, "plasmonic_quality_−ε1/ε2_at_633_nm": 0.76, "colour_CIELAB": {"L*": 84, "a*": 2, "b*": 5, "C*": 5}, "sunlight_absorbed_by_an_opaque_piece_percent": 28, "daylight_through_a_10_nm_film_percent": 26, "width_of_hyperbolic_range_eV": 0.0, "absorption_of_a_small_sphere_in_water_um2_per_um3": {"400 to 700 nm": 17, "700 to 1350 nm": 3.3}, "mean_interband_ε2_from_800_to_2500_nm": 48}, "ground_state": {"method": "r²SCAN", "program": "dft", "energy_above_hull_meV_per_atom": 73, "magnetic_order": "ferromagnetic", "kind_of_order_is_decided_in_this_method": false}, "notes_on_the_results": {"notes": ["The free electrons' plasma energy is 5.54 eV (5.5 across c and 5.7 along c). The mean ε₁ first rises through zero at 9.68 eV, but with an ε₂ of 2.3 that is too damped to count as a plasmon. With such a loss a zero counts only if its width is under a fifth of its energy, and this one's width is 8.08 eV. The mean ε has no plasmon up to 24 eV.", "The mean ε₂ of the transitions between bands is already over 1 at 0.3 eV, the lowest energy that is looked at, so no onset is given.", "The absorption of a small sphere of it in water has no strong, clear peak between 0.5 and 5 eV, but rises to 83 μm² per μm³ by 5 eV. The sphere's plasmon needs ε₁ near −3.5 and a small ε₂.", "The remaining notes are on the crystal's structure and ground state.", "The magnetic order is undecided, since the lowest states are too close to rank with confidence.", "The ground state leaves out spin–orbit coupling, which is strong on Rh, and can change or remove the moments, and with them the order and any gap."]}, "run_times": {"this_property": ["r²SCAN single point with independent-particle optics (9 atoms, 1,280 k-points, 640-point k-mesh for the optics, 145 bands, k·p interpolation between the k-points, spin-polarised): 94 s on 16 vCPUs (Intel Xeon)."]}}